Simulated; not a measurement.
{"formula": "La4N2S3", "space_group": "C2/c", "property": "band gap under pressure", "method": {"name": "r²SCAN, from cells of slightly less and more volume with the shape and atoms relaxed, at 0 K", "program": "dft", "known_error": "In our tests of r²SCAN on nine mostly stiff crystals without moments, the gap's dE/d ln V was on average 1.0 eV from the measured one and its dE/dP 7 meV per GPa, though a soft crystal's error per GPa can be many times that."}, "notes": ["The remaining notes are on the crystal's structure and ground state.", "The gap in r²SCAN is typically 20 to 30% too narrow, by our tests."], "values": {"gap_slope_with_pressure_meV_per_GPa": -20.2, "gap_slope_with_log_volume_eV": 1.37, "least_direct_gap_slope_with_log_volume_eV": 1.29, "hydrostatic_bulk_modulus_GPa": 67.9}, "structure": {"cell": {"a": 12.999, "b": 10.131, "c": 6.498, "beta": 90.67}, "sites": [["La", "8f", 0.1226, 0.1774, 0.4675], ["La", "8f", 0.1608, 0.4183, 0.9333], ["N", "8f", 0.2038, 0.3739, 0.5874], ["S", "4e", 0, 0.4021, 0.25], ["S", "8f", 0.1177, 0.1303, 0.972]], "relaxed_in": "r²SCAN", "starting_structure": "a calculated one from the Alexandria database"}, "ground_state": {"method": "r²SCAN", "program": "dft", "energy_above_hull_meV_per_atom": 0, "band_gap_eV": 2.02, "magnetic_order": "none"}, "notes_on_the_results": {"notes": ["With 2% less and more volume (steps of 0.02 in ln V), and the shape and atoms relaxed, the pressure changes by +1.43 and −1.29 GPa, which is a bulk modulus of 67.9 GPa. Each 1% of volume changes a by 0.26%, b by 0.18% and c by 0.56%, and the angles too.", "The r²SCAN gap changes by −25 meV when squeezed and by +30 meV when stretched, so dE/d ln V is 1.37 eV and dE/dP is −20.2 meV per GPa.", "The least direct gap changes by −24 meV when squeezed and by +27 meV when stretched, so its dE/d ln V is 1.29 eV and its dE/dP is −19.0 meV per GPa."]}, "run_times": {"this_property": ["r²SCAN relaxation in a fixed cell, 9 runs (18 atoms, 90 k-points): from 12 s (3 steps) to 30 s (5 steps) on 16 vCPUs, summing to 2.8 min.", "r²SCAN single point with band energies, 3 runs (18 atoms, 24 k-points): from 8 s to 17 s (both of those: bands at 34 k-points) on 16 vCPUs, summing to 39 s.", "Together these used 55 vCPU-minutes."]}}